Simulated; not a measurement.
{"formula": "C2Br2F4", "space_group": "P2_1/c", "property": "band gap", "method": {"name": "HSE06, without phonons or spin–orbit coupling, but for the values that name the coupling", "program": "dft", "known_error": "In our tests on crystals of molecules or rare-gas atoms, HSE06's gap was 2 to 4.6 eV narrower than our G₀W₀'s and 3.8 narrower than one measured band gap, though 0.3 above one edge of absorption."}, "notes": ["The change that spin–orbit coupling makes to the gap is from HSE06 made self-consistent with it.", "Coordinates of k are in the reciprocal axes of the conventional cell."], "structure": {"cell": {"a": 5.874, "b": 6.131, "c": 8.331, "beta": 113.75}, "sites": [["C", "4e", 0.022, 0.1025, 0.4537], ["Br", "4e", 0.3491, 0.2239, 0.5895], ["F", "4e", 0.0036, 0.0483, 0.2936], ["F", "4e", 0.151, 0.752, 0.0621]], "relaxed_in": "r²SCAN+rVV10", "starting_structure": "a calculated one from the Materials Cloud three-dimensional crystals database, as copied in the data set Massive Atomic Diversity"}, "values": {"band_gap_eV": 5.78, "gap_type": "indirect", "valence_top_at": "zone-boundary point k = (0.5, 0, 0)", "conduction_bottom_at": "Γ", "least_direct_gap_eV": 5.92, "least_direct_gap_at": "Γ", "band_gap_with_spin_orbit_eV": 5.62, "least_direct_gap_with_spin_orbit_eV": 5.75}, "ground_state": {"method": "r²SCAN+rVV10", "program": "dft", "energy_above_hull_meV_per_atom": 144, "band_gap_eV": 4.7, "magnetic_order": "none"}, "run_times": {"this_property": ["HSE06 single point with band energies, 2 runs (16 atoms): 13 s (24 k-points, bands at 5 k-points) and 14 s (18 k-points, bands at 7 k-points) on 16 vCPUs (AMD EPYC).", "r²SCAN+SOC single point with band energies (16 atoms, 24 k-points, with a search for the band edges over many further k-points): 8 s on 16 vCPUs (AMD EPYC).", "HSE06+SOC single point with band energies (16 atoms, 18 k-points, bands at 1 k-point): 31 s on 16 vCPUs (AMD EPYC).", "r²SCAN single point (16 atoms, 36 k-points): 9 s on 4 vCPUs (AMD EPYC).", "r²SCAN single point (16 atoms, 150 k-points): 7 s on 16 vCPUs (AMD EPYC).", "r²SCAN single point with band energies (16 atoms, 36 k-points, bands at 100 k-points): 8 s on 16 vCPUs (AMD EPYC).", "r²SCAN single point with band energies, 2 runs (16 atoms, 36 k-points): 12 s (bands at 15 k-points) and 14 s (bands at 26 k-points) on 4 vCPUs (AMD EPYC).", "Together these used 24 vCPU-minutes."]}}